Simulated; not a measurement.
{"formula": "YVO3", "space_group": "Imma", "property": "band gap", "method": {"name": "HSE06, without phonons or spin–orbit coupling", "program": "dft", "known_error": "In our tests on seven magnetic oxides of Ti or V, HSE06's gap was 0.9 to 2.2 eV wider than the measured one."}, "notes": ["Whether the gap is direct is judged in the zone of the magnetic cell, which is twice as large as the crystal's primitive cell and folds its bands.", "Excitations within a partly filled d shell can absorb light far below this gap.", "The remaining notes are on the crystal's structure and ground state.", "r²SCAN+U can choose the wrong magnetic order, or give one to a crystal that really has none."], "structure": {"cell": {"a": 5.343, "b": 7.89, "c": 5.389}, "sites": [["Y", "4e", 0, 0.25, 0.4794], ["V", "4a", 0, 0, 0], ["O", "4e", 0, 0.25, 0.8857], ["O", "8g", 0.25, 0.0664, 0.25]], "relaxed_in": "r²SCAN+U (U = 1 eV on V)", "starting_structure": "a calculated one from the Alexandria database"}, "values": {"band_gap_eV": 2.61, "gap_type": "indirect", "least_direct_gap_eV": 2.71, "sizes_of_the_largest_moments_within_atomic_spheres_μB": {"V": 1.5}}, "measured": ["Measured on YVO3 (orthorhombic distorted perovskite, Pnma): band gap 1.6 eV (single crystal, spectroscopic ellipsometry).", "Measured on YVO3 (perovskite, Pnma): band gap 1.7 eV (single crystal, RIXS at O K edge).", "Measured on YVO3 (orthorhombic perovskite, G-type spin and C-type orbital order, Pnma): band gap 1.5 eV (single crystal, 10 K, reflectivity with Kramers-Kronig analysis).", "Measured on YVO3 (low-temperature perovskite phase (below 75 K), Pnma): ordered moment 1.72 μB (single crystal, for V, neutron diffraction magnetic refinement)."], "ground_state": {"method": "r²SCAN+U", "program": "dft", "energy_above_hull_meV_per_atom": 60, "band_gap_eV": 1.16, "magnetic_order": "antiferromagnetic"}, "notes_on_the_results": {"notes": ["The remaining notes are on the crystal's structure and ground state.", "The crystal lies 60 meV per atom above another structure of this formula, a measured one (COD 1531189) in space group Pnma."]}, "run_times": {"this_property": ["HSE06 single point with band energies (20 atoms, 32 k-points, bands at 5 k-points, spin-polarised): 70 s on 16 vCPUs (AMD EPYC)."]}}